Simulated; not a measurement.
{"formula": "UGe2", "space_group": "Cmmm", "property": "altermagnetism and spin splitting", "method": {"name": "r²SCAN", "program": "dft", "known_error": "Its classing of a given order agreed with a second analysis for all 137 antiferromagnets in our tests, so it is as sure as the calculated order and structure."}, "notes": ["These values belong to the calculated collinear order, which may well not be the real one, and another order would have others.", "In the calculated order, spins are opposed in half of the U–U pairs at 3.83 Å and in all at 4.05 Å. The real crystal's pattern can be another.", "The values leave out spin–orbit coupling.", "The remaining notes are on the crystal's structure and ground state.", "A partly filled 5f shell has several states in r²SCAN, and a calculation can end in one that is up to 0.1 eV per atom above the lowest, with another gap and another ranking of the magnetic orders. In our tests, r²SCAN's volumes for metals with moments on uranium ran from 4% too small to 7% too large.", "The moments on uranium are the spins alone, without the orbital moment, which opposes the spin and is usually as large or larger. The real moments on uranium, and their order, may be quite different, and in many such metals they vanish.", "DFT can miss strong correlation in the 5f bands of uranium, so the real states at the Fermi level may be quite different.", "r²SCAN can give a metal moments that are too large, or that the real one lacks, and can choose the wrong order."], "caution": "The crystal's structure or ground state is in some doubt; see the notes after the results.", "structure": {"cell": {"a": 4.048, "b": 15.121, "c": 4.162}, "sites": [["U", "4i", 0, 0.3574, 0], ["Ge", "2a", 0, 0, 0], ["Ge", "2c", 0.5, 0, 0.5], ["Ge", "4j", 0, 0.1949, 0.5]], "relaxed_in": "r²SCAN", "starting_structure": "a calculated one from the Materials Project"}, "values": {"is_altermagnet": false, "largest_spin_moment_within_a_sphere_μB": 2.19}, "measured": ["Measured: ordered moment 1.5 μB (orthorhombic, single crystal, for U).", "Measured: ordered moment 1.4 μB (orthorhombic, for U, quoted from earlier experiment)."], "ground_state": {"method": "r²SCAN", "program": "dft", "energy_above_hull_meV_per_atom": 0, "magnetic_order": "antiferromagnetic"}, "notes_on_the_results": {"notes": ["It isn't an altermagnet, since a translation takes one spin's atoms to the other's, which makes the two spins' bands the same at every k-point. None of the orders that were searched is one.", "The remaining notes are on the crystal's structure and ground state.", "In its magnetic order, a distortion shifts atoms by up to 0.02 Å, which is averaged out in the structure that is given."]}}